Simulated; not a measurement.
{"material": "amorphous Mg₀.₈Al₀.₂O₀.₆₇N₀.₂₉ on GaN", "family": "amorphous insulators on GaN and silicon carbide", "design": {"channel": "GaN", "host": "Mg", "guest": "Al", "share": 0.2, "nitrogen": 0.3}, "what": "one cell of amorphous Mg₀.₈Al₀.₂O₀.₆₇N₀.₂₉", "formula": "Al14Mg56N20O47", "method": "Quenched from the melt with the learned potential PET-MAD, which also gave the vibrations, and relaxed with its cell in r²SCAN (our DFT code). The gap with vibrations is from one snapshot, so its difference from the gap at rest is noisy. A gap is at Γ. It passes over one filled level for every 20 anions, and up to as many empty ones that are spread over fewer than ten atoms. The optical permittivity is from r²SCAN in VASP.", "check_against_measurements": {"summary": "Barriers for holes were compared with 18 photoemission values from three groups, mostly of simple oxides on GaN. A change of insulator within one group's values was 0.63 eV off, against 1.03 eV for predicting no change, but among the metal oxides alone it was hardly better than predicting no change. Barriers for electrons failed the same check (1.6 eV off, no better than no change), and oxynitrides, the interface's own dipole and the other properties are unchecked.", "properties": {"barrier for holes": {"bar": "missed, with an error in a change of 0.63 eV, where 0.5 was allowed and predicting no change gives 1.03", "least_change_taken_as_resolved": "0.65 eV"}}, "failed": {"barrier for electrons": "an error in a change of 1.63 eV, against a bar of 0.50 and 1.60 for predicting no change"}}, "known_limit": "Against 12 measured cases on GaN and SiC, ten of this method's conduction edges were within about 0.8 eV, as often high as low. MgO's was about 3 eV too low, and that of an oxide of Al and Ti 1.5 eV too high. So a change in the barrier for electrons between insulators was no better than predicting none.", "caveats": ["By our own rule, a cell is partly crystallised if its cations' strongest Bragg peak is over half a perfect crystal's. Glassy ones have 0.15 to 0.4 of it, and some lie between.", "The hybrid's gaps of these glasses can miss those of real films by about 2 eV either way. Silica's is 9.9 eV against a measured 8.9 (Afanas'ev and Stesmans, 2000), and MgO's barriers on GaN are 2.3 eV for holes and 0.1 for electrons, against a measured 1.2 and 2.8 (Supardan and colleagues, 2019)."], "quench_ps": 13.8, "partly_crystallised": false, "density_g_cm3": 2.844, "optical_permittivity_zz": 3.462, "gap_ev": {"r2scan": 2.317, "hse06": 3.046, "dielectric_dependent_pbe0": 4.076, "dielectric_dependent_pbe0_with_vibrations": 3.791}, "cations": {"Al": {"anions_around": 4.0, "median_bond_angstrom": 1.812}, "Mg": {"anions_around": 4.179, "median_bond_angstrom": 2.049}}, "largest_force_left_ev_angstrom": 0.01, "structure_from_learned_potential": {"lattice_angstrom": [[11.775, 0.0, 0.0], [0.0, 11.775, 0.0], [0.0, 0.0, 11.775]], "sites_fractional": [["O", 0.9371, 0.0845, 0.7977], ["Mg", 0.878, 0.7194, 0.9271], ["O", 0.395, 0.4095, 0.9103], ["Mg", 0.9918, 0.5352, 0.4968], ["O", 0.8949, 0.8776, 0.8721], ["O", 0.3798, 0.6107, 0.2908], ["O", 0.143, 0.9777, 0.4501], ["O", 0.0646, 0.2691, 0.7084], ["O", 0.0049, 0.0092, 0.0325], ["N", 0.5081, 0.2389, 0.5828], ["Mg", 0.4702, 0.4032, 0.646], ["O", 0.8807, 0.1426, 0.5641], ["Mg", 0.8723, 0.9178, 0.3418], ["Mg", 0.6712, 0.03, 0.2653], ["Al", 0.1383, 0.0853, 0.0519], ["Mg", 0.2405, 0.4471, 0.6653], ["N", 0.3868, 0.1214, 0.3688], ["Mg", 0.296, 0.0456, 0.51], ["N", 0.1044, 0.8813, 0.7385], ["Mg", 0.0588, 0.7115, 0.7366], ["O", 0.0317, 0.6958, 0.5663], ["Mg", 0.397, 0.9652, 0.2982], ["Mg", 0.2647, 0.3086, 0.8701], ["Mg", 0.5939, 0.0474, 0.8707], ["Mg", 0.2517, 0.7115, 0.312], ["Mg", 0.43, 0.7851, 0.5233], ["Mg", 0.4135, 0.1728, 0.7148], ["N", 0.4368, 0.9486, 0.8336], ["Mg", 0.0911, 0.899, 0.9219], ["O", 0.2184, 0.6434, 0.7387], ["Mg", 0.6415, 0.7855, 0.351], ["Al", 0.1875, 0.217, 0.6385], ["O", 0.1508, 0.4775, 0.5203], ["Mg", 0.6992, 0.1806, 0.0675], ["Mg", 0.756, 0.3039, 0.8756], ["N", 0.5047, 0.7638, 0.679], ["Mg", 0.9792, 0.8667, 0.1207], ["N", 0.0207, 0.6102, 0.8886], ["Mg", 0.2778, 0.8731, 0.0804], ["Mg", 0.258, 0.9606, 0.7779], ["O", 0.6319, 0.9805, 0.0343], ["N", 0.1363, 0.237, 0.9961], ["Mg", 0.7383, 0.9439, 0.5571], ["O", 0.8931, 0.5853, 0.3605], ["O", 0.9716, 0.4479, 0.1423], ["O", 0.2651, 0.8719, 0.2557], ["N", 0.2297, 0.0005, 0.9548], ["O", 0.7476, 0.541, 0.985], ["O", 0.69, 0.0519, 0.4384], ["O", 0.9075, 0.0868, 0.3543], ["Al", 0.5174, 0.9266, 0.1143], ["Mg", 0.9197, 0.291, 0.6247], ["N", 0.3737, 0.5351, 0.5963], ["Mg", 0.4414, 0.5476, 0.4378], ["Mg", 0.7361, 0.8466, 0.0793], ["Mg", 0.9393, 0.0884, 0.1893], ["Mg", 0.8624, 0.7417, 0.5725], ["O", 0.7462, 0.2924, 0.4305], ["Al", 0.1426, 0.3615, 0.4224], ["Al", 0.1408, 0.9495, 0.2971], ["Mg", 0.6402, 0.5507, 0.3345], ["O", 0.5654, 0.668, 0.4483], ["Mg", 0.1001, 0.6575, 0.0656], ["O", 0.4406, 0.8044, 0.0626], ["Mg", 0.4656, 0.1697, 0.2071], ["O", 0.7698, 0.2957, 0.7076], ["N", 0.4349, 0.1789, 0.8892], ["N", 0.5256, 0.4097, 0.3529], ["Al", 0.5109, 0.9169, 0.6946], ["Al", 0.4738, 0.298, 0.9756], ["O", 0.1265, 0.813, 0.0552], ["N", 0.5513, 0.9034, 0.2634], ["O", 0.2608, 0.087, 0.6675], ["Al", 0.1737, 0.5745, 0.8671], ["Al", 0.8878, 0.4529, 0.2812], ["O", 0.9218, 0.3559, 0.9029], ["Mg", 0.222, 0.6252, 0.5589], ["Mg", 0.485, 0.6822, 0.1771], ["N", 0.8959, 0.7177, 0.1037], ["N", 0.6341, 0.1918, 0.2255], ["O", 0.4407, 0.9573, 0.5562], ["O", 0.2575, 0.5924, 0.9897], ["O", 0.124, 0.6321, 0.2334], ["O", 0.0046, 0.3983, 0.3647], ["Mg", 0.1119, 0.471, 0.2358], ["Mg", 0.027, 0.1037, 0.4735], ["N", 0.1552, 0.2205, 0.4863], ["Mg", 0.8657, 0.0515, 0.9511], ["O", 0.4053, 0.2966, 0.1142], ["Mg", 0.661, 0.3164, 0.5768], ["Al", 0.8003, 0.1537, 0.4372], ["N", 0.7401, 0.4454, 0.2321], ["Mg", 0.778, 0.1206, 0.7263], ["Mg", 0.4011, 0.4439, 0.2281], ["Mg", 0.6393, 0.45, 0.0831], ["Mg", 0.9743, 0.6955, 0.2683], ["Mg", 0.0098, 0.4373, 0.7801], ["O", 0.6246, 0.4734, 0.6297], ["O", 0.8763, 0.8964, 0.6372], ["Al", 0.3765, 0.0489, 0.9475], ["Al", 0.4021, 0.5441, 0.973], ["Mg", 0.9118, 0.5046, 0.9884], ["Al", 0.6567, 0.3245, 0.304], ["Mg", 0.3945, 0.646, 0.7296], ["Mg", 0.6108, 0.6455, 0.6121], ["Mg", 0.742, 0.837, 0.7747], ["O", 0.8182, 0.9531, 0.1877], ["N", 0.133, 0.0842, 0.2129], ["Mg", 0.1266, 0.8433, 0.5529], ["O", 0.0188, 0.859, 0.2887], ["Mg", 0.0278, 0.2109, 0.8553], ["O", 0.7795, 0.8237, 0.4418], ["Mg", 0.7804, 0.4994, 0.6773], ["O", 0.6826, 0.7763, 0.9275], ["Mg", 0.9801, 0.3007, 0.0577], ["O", 0.4107, 0.0333, 0.1038], ["O", 0.4812, 0.6273, 0.8771], ["O", 0.647, 0.6797, 0.2208], ["O", 0.931, 0.4572, 0.6319], ["Mg", 0.4334, 0.2828, 0.4314], ["N", 0.2321, 0.3577, 0.2851], ["Mg", 0.2265, 0.1793, 0.3282], ["O", 0.1701, 0.4369, 0.8172], ["O", 0.4851, 0.5287, 0.0967], ["N", 0.7644, 0.6684, 0.7112], ["Al", 0.9621, 0.9441, 0.747], ["O", 0.2644, 0.7609, 0.4797], ["O", 0.6234, 0.3202, 0.9859], ["Mg", 0.5021, 0.796, 0.9002], ["Mg", 0.7722, 0.613, 0.1442], ["O", 0.7323, 0.1384, 0.8944], ["O", 0.8675, 0.1849, 0.0774], ["Mg", 0.2401, 0.2862, 0.1248], ["Mg", 0.5323, 0.0876, 0.4931], ["N", 0.656, 0.9843, 0.7068], ["O", 0.2999, 0.2998, 0.6993], ["Mg", 0.6581, 0.6246, 0.865]]}, "structure_after_r2scan": {"lattice_angstrom": [[11.551, -0.108, 0.011], [-0.108, 12.252, 0.063], [0.011, 0.063, 11.435]], "sites_fractional": [["O", 0.9376, 0.0699, 0.791], ["Mg", 0.8669, 0.7175, 0.9246], ["O", 0.4035, 0.3988, 0.8989], ["Mg", 0.9913, 0.535, 0.4926], ["O", 0.888, 0.8697, 0.8549], ["O", 0.3699, 0.6055, 0.2884], ["O", 0.1486, 0.9826, 0.4544], ["O", 0.0567, 0.2658, 0.7142], ["O", 0.9981, 0.0127, 0.0271], ["N", 0.511, 0.2433, 0.5889], ["Mg", 0.4735, 0.408, 0.6634], ["O", 0.8768, 0.1425, 0.5643], ["Mg", 0.874, 0.9244, 0.3487], ["Mg", 0.6741, 0.0288, 0.2626], ["Al", 0.1376, 0.0875, 0.0482], ["Mg", 0.2427, 0.4443, 0.6582], ["N", 0.3872, 0.1246, 0.3718], ["Mg", 0.2999, 0.0436, 0.5152], ["N", 0.109, 0.8789, 0.7375], ["Mg", 0.06, 0.7147, 0.7434], ["O", 0.0333, 0.6908, 0.5651], ["Mg", 0.399, 0.9722, 0.2955], ["Mg", 0.2494, 0.3183, 0.8706], ["Mg", 0.5984, 0.0472, 0.8759], ["Mg", 0.2506, 0.7173, 0.3116], ["Mg", 0.429, 0.7915, 0.5246], ["Mg", 0.4115, 0.1806, 0.7198], ["N", 0.4376, 0.9457, 0.8374], ["Mg", 0.0893, 0.9051, 0.9189], ["O", 0.2174, 0.6495, 0.7468], ["Mg", 0.6371, 0.7808, 0.3471], ["Al", 0.1816, 0.2177, 0.6405], ["O", 0.153, 0.4789, 0.5152], ["Mg", 0.7164, 0.1985, 0.0758], ["Mg", 0.7562, 0.2977, 0.8694], ["N", 0.5086, 0.7677, 0.6843], ["Mg", 0.975, 0.8737, 0.1251], ["N", 0.0154, 0.6163, 0.8947], ["Mg", 0.2745, 0.8756, 0.0798], ["Mg", 0.2608, 0.9633, 0.7759], ["O", 0.6377, 0.9593, 0.0277], ["N", 0.1367, 0.2359, 0.9928], ["Mg", 0.7454, 0.9445, 0.5536], ["O", 0.8819, 0.586, 0.3608], ["O", 0.9798, 0.4628, 0.1356], ["O", 0.2659, 0.8758, 0.2583], ["N", 0.2298, 0.0045, 0.9546], ["O", 0.7483, 0.5443, 0.9785], ["O", 0.6894, 0.0526, 0.4404], ["O", 0.9078, 0.0861, 0.3546], ["Al", 0.5189, 0.9174, 0.1139], ["Mg", 0.9171, 0.2919, 0.6061], ["N", 0.3782, 0.536, 0.6037], ["Mg", 0.438, 0.5472, 0.4383], ["Mg", 0.7331, 0.8318, 0.0928], ["Mg", 0.9434, 0.0913, 0.1878], ["Mg", 0.8661, 0.747, 0.5636], ["O", 0.7527, 0.2929, 0.4336], ["Al", 0.137, 0.3633, 0.4183], ["Al", 0.1436, 0.9529, 0.2997], ["Mg", 0.6459, 0.5505, 0.3355], ["O", 0.5664, 0.6619, 0.4463], ["Mg", 0.0667, 0.6696, 0.0698], ["O", 0.4348, 0.8006, 0.0655], ["Mg", 0.4699, 0.1684, 0.207], ["O", 0.7743, 0.2835, 0.7049], ["N", 0.4555, 0.1675, 0.8917], ["N", 0.5283, 0.411, 0.357], ["Al", 0.5144, 0.9176, 0.6976], ["Al", 0.4797, 0.2905, 0.9711], ["O", 0.1212, 0.8152, 0.052], ["N", 0.5535, 0.9039, 0.2681], ["O", 0.2585, 0.0947, 0.6704], ["Al", 0.1669, 0.5736, 0.8726], ["Al", 0.8909, 0.4605, 0.275], ["O", 0.9189, 0.3557, 0.9044], ["Mg", 0.2156, 0.6282, 0.5641], ["Mg", 0.4773, 0.6694, 0.1676], ["N", 0.8898, 0.728, 0.1086], ["N", 0.6399, 0.1923, 0.2341], ["O", 0.4423, 0.9591, 0.5591], ["O", 0.2564, 0.567, 0.9966], ["O", 0.1148, 0.6421, 0.2406], ["O", 0.0012, 0.4072, 0.3635], ["Mg", 0.1294, 0.4875, 0.2272], ["Mg", 0.0222, 0.0952, 0.4837], ["N", 0.1399, 0.2268, 0.4869], ["Mg", 0.8509, 0.0198, 0.9394], ["O", 0.4088, 0.2905, 0.1124], ["Mg", 0.6647, 0.323, 0.5822], ["Al", 0.7978, 0.1556, 0.432], ["N", 0.741, 0.4467, 0.2266], ["Mg", 0.7838, 0.1193, 0.7199], ["Mg", 0.4014, 0.4381, 0.2291], ["Mg", 0.6409, 0.4496, 0.0776], ["Mg", 0.9653, 0.7052, 0.281], ["Mg", 0.0102, 0.4157, 0.7713], ["O", 0.6322, 0.4752, 0.6493], ["O", 0.9128, 0.9086, 0.5917], ["Al", 0.3812, 0.0468, 0.9494], ["Al", 0.4006, 0.5279, 0.968], ["Mg", 0.9103, 0.5009, 0.9774], ["Al", 0.6605, 0.3275, 0.3056], ["Mg", 0.3907, 0.6492, 0.7311], ["Mg", 0.6084, 0.6466, 0.6123], ["Mg", 0.7271, 0.8292, 0.7782], ["O", 0.8215, 0.9534, 0.1866], ["N", 0.136, 0.0824, 0.2123], ["Mg", 0.1188, 0.8447, 0.5509], ["O", 0.0198, 0.8625, 0.298], ["Mg", 0.0104, 0.1989, 0.8615], ["O", 0.7747, 0.8228, 0.4369], ["Mg", 0.7902, 0.5185, 0.6791], ["O", 0.6797, 0.7633, 0.9317], ["Mg", 0.9902, 0.313, 0.0626], ["O", 0.4177, 0.0266, 0.1082], ["O", 0.4761, 0.6228, 0.8786], ["O", 0.643, 0.679, 0.2135], ["O", 0.9282, 0.453, 0.6276], ["Mg", 0.4353, 0.2845, 0.4356], ["N", 0.2312, 0.359, 0.2816], ["Mg", 0.2212, 0.179, 0.3347], ["O", 0.1663, 0.4445, 0.812], ["O", 0.4858, 0.5186, 0.0947], ["N", 0.7679, 0.6781, 0.7043], ["Al", 0.9649, 0.9395, 0.732], ["O", 0.2642, 0.761, 0.4836], ["O", 0.6307, 0.3216, 0.9847], ["Mg", 0.4981, 0.7919, 0.9003], ["Mg", 0.7719, 0.6124, 0.14], ["O", 0.7419, 0.1378, 0.904], ["O", 0.8795, 0.2066, 0.1009], ["Mg", 0.2417, 0.2796, 0.1264], ["Mg", 0.5342, 0.0945, 0.4965], ["N", 0.6672, 0.978, 0.7103], ["O", 0.2945, 0.3008, 0.7014], ["Mg", 0.6505, 0.6213, 0.8626]]}, "run_times": ["r²SCAN and HSE06 on the channel's crystal in our DFT code (4 atoms): 11 s on 16 vCPUs (Intel Xeon).", "melt, quench and vibrations of the glass with PET-MAD, 6 runs (137 atoms): 3,003 to 3,242 s each on 4 vCPUs (AMD EPYC).", "r²SCAN relaxation of the glass in our DFT code, 6 runs (137 atoms): 147 to 644 s each on 16 vCPUs (Intel Xeon).", "levels of the glass in our DFT code, once with HSE06 and twice with dielectric-dependent PBE0, 6 runs (137 atoms): 400 to 563 s each on 16 vCPUs (Intel Xeon).", "melt and quench of the insulator on the channel with PET-MAD, 10 runs (321 atoms): 620 to 3,644 s each on 16 vCPUs (AMD EPYC, Intel Xeon).", "r²SCAN relaxation of the stack in our DFT code, 10 runs (411 atoms): 409 to 1,240 s each on 16 vCPUs (Intel Xeon)."]}